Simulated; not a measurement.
{"material": "YPtSn", "space_group": "Pnma (62)", "method": "Plane-wave PAW DFT in our DFT code, on a perfect, fully ordered crystal, which may really be disordered, or stable only at another pressure or temperature. The main method, r²SCAN, relaxed it at 0 K within its space group, and searched its primitive cell for a lower electronic or magnetic state. Its Fermi surface is in r²SCAN, PBEsol, LAK (the meta-GGA of Lebeda, Aschebrock and Kümmel), HSE06 and r²SCAN with spin–orbit coupling, all from that structure and any moments, with no further search. Spin–orbit coupling is left out unless it's named. The interpolated bands were cut into sheets at a row of energies, for a thermal mean at 295 K, and Chambers's formula was summed over the electrons' semiclassical orbits on them, without magnetic breakdown. Except in any section on phonons, the scattering isn't calculated. Every state is assumed to have either the same mean free path λ or the same relaxation time, whose size then cancels from the weak-field Hall coefficient. In r²SCAN, PBEsol, LAK, HSE06 and r²SCAN with spin–orbit coupling the sheets are the program's coarser ones, since the run with the usual ones failed. The Hall tensors for assumed scattering in r²SCAN, PBEsol, LAK, HSE06 and r²SCAN with spin–orbit coupling, at 295 K, and any bands' parts of them, come instead from further runs, in which our own code summed the weak-field limit of Chambers's formula over the sheets' triangles, with no orbits. Those sheets were cut at the usual accuracy, though in PBEsol, LAK, HSE06 and r²SCAN with spin–orbit coupling without the program's optional refinement.", "definitions": "The Hall tensor R is that of E = (R B) × J, and is negative for electrons. Its mean is a third of its trace. The Hall density is 1/|eR|, from that mean, and counts the carriers only for a single round pocket. ρλ is the resistivity times an equal path, and its mean is that of the mean conductivity. The Hall mobility is the size of the mean R over the mean resistivity, so in an anisotropic metal it mixes directions. It's left out where the anisotropy is extreme, or puts it above the mobility for every choice of axes. The ballistic conductance is per area of the named plane. x lies along a, y in the plane of a and b, and z at right angles to both.", "tests": "Our tests, as shares of a Hall tensor's largest component (or of 0.5e-10 m³/C, if that is more), for assumed scattering: in the main method, finer meshes and sheets moved about 4,000 metals' tensors at 0 K by a median 0.3%, about one in 100 by over 10%, and the worst by 56%. Our own sum over the triangles stands in for the orbits where the usual sheets failed, where ρλ differs over tenfold between directions, or where the tensors at 0 and 295 K lie very far apart. In PBEsol, VASP with BoltzTraP2 repeated 131 cells of up to 8 atoms within a median 2.5% for equal paths and 5% for equal times, though a tenth were over about 20% off, and the worst 73%. The finer settings moved the mean transverse magnetoresistance at 100 T nm by a median 0.3% of itself and up to 20%, where it's over 0.001%. HSE06's k-mesh is twice as coarse as the others', and neither it nor the phonons' meshes were tested.", "lab_check": "Our Hall coefficients missed their lab check, which was fixed beforehand for equal paths. In 15 nonmagnetic compounds at room temperature, two of them silicides and none an aluminide, the main method's differed from the measured ones by a median 59%, with one sign wrong, and 5 of 14 elements' signs were wrong too. For equal times the compounds' differed by 57%, with no sign wrong. With the phonons' own scattering they differed by 39%, with no sign wrong, in the 14 that gave a value. Most of the measurements are of films or were read off figures, and three doubtful ones were left out. Other studies of three of our worst misses, which we looked for only afterwards, differ from those used by up to tenfold and lie nearer to ours, so these figures may overstate our errors up to twofold.", "series": ["Crystals in Pnma with 4 Pt, 4 Sn and 4 X in the primitive cell: Hall coefficients", "Crystals in Pnma with 4 Sn, 4 Y and 4 X in the primitive cell: Hall coefficients", "Crystals in Pnma with 4 Pt, 4 Y and 4 X in the primitive cell: Hall coefficients"], "doubts": ["Some of these results are doubtful; see the notes after them."], "with_the_phonons'_scattering": "Its phonons weren't calculated, so its stability is unchecked too.", "Hall_coefficient_at_295_K_for_assumed_scattering_1e-10_m3_C": {"r²SCAN": {"equal_mean_free_paths": {"field along a": 5.76, "field along b": -2.28, "field along c": 3.0, "mean": 2.16}, "equal_relaxation_times": {"field along a": 8.35, "field along b": 0.462, "field along c": 4.76, "mean": 4.52}}, "PBEsol": {"equal_mean_free_paths": {"field along a": 5.55, "field along b": -2.19, "field along c": 2.46, "mean": 1.94}, "equal_relaxation_times": {"field along a": 7.96, "field along b": 0.376, "field along c": 4.07, "mean": 4.13}}, "LAK": {"equal_mean_free_paths": {"field along a": 5.93, "field along b": -2.42, "field along c": 3.12, "mean": 2.21}, "equal_relaxation_times": {"field along a": 8.53, "field along b": 0.574, "field along c": 4.97, "mean": 4.69}}, "HSE06": {"equal_mean_free_paths": {"field along a": 5.68, "field along b": -1.5, "field along c": 2.94, "mean": 2.38}, "equal_relaxation_times": {"field along a": 8.43, "field along b": 0.435, "field along c": 4.52, "mean": 4.46}}, "r²SCAN with spin–orbit coupling": {"equal_mean_free_paths": {"field along a": 5.49, "field along b": -1.38, "field along c": 2.87, "mean": 2.33}, "equal_relaxation_times": {"field along a": 8.43, "field along b": 0.163, "field along c": 4.68, "mean": 4.42}}}, "its_mean_for_equal_paths": {"sign": "All 5 methods with a value have it positive, though they share that assumption.", "range_across_methods_1e-10_m3_C": 0.44, "as_percent_of_their_mean_size": 20.0}, "from_that_mean": {"r²SCAN": {"sign": "as of holes", "Hall_density_1e22_per_cm3": 2.89, "Hall_density_per_atom": 0.631, "Hall_mobility_for_each_nm_of_path_cm2_V_s": 1.15}, "PBEsol": {"sign": "as of holes", "Hall_density_1e22_per_cm3": 3.22, "Hall_density_per_atom": 0.704, "Hall_mobility_for_each_nm_of_path_cm2_V_s": 1.03}, "LAK": {"sign": "as of holes", "Hall_density_1e22_per_cm3": 2.83, "Hall_density_per_atom": 0.617, "Hall_mobility_for_each_nm_of_path_cm2_V_s": 1.17}, "HSE06": {"sign": "as of holes", "Hall_density_1e22_per_cm3": 2.63, "Hall_density_per_atom": 0.574, "Hall_mobility_for_each_nm_of_path_cm2_V_s": 1.26}, "r²SCAN with spin–orbit coupling": {"sign": "as of holes", "Hall_density_1e22_per_cm3": 2.68, "Hall_density_per_atom": 0.585, "Hall_mobility_for_each_nm_of_path_cm2_V_s": 1.16}}, "by_band_in_r²SCAN_for_equal_paths": {"about": "The bands near the Fermi level, upwards in energy, but for those with next to no part. Two that a screw axis sticks together on a face of the zone count as one.", "bands": [{"percent_of_the_conductivity": 10.0, "part_of_the_mean_Hall_coefficient_1e-10_m3_C": 1.98}, {"percent_of_the_conductivity": 47.3, "part_of_the_mean_Hall_coefficient_1e-10_m3_C": 0.824}, {"percent_of_the_conductivity": 42.7, "part_of_the_mean_Hall_coefficient_1e-10_m3_C": -0.646}]}, "magnetoresistance": {"about": "The rise of the resistivity in a field, in % and to no finer than 0.001, for equal paths. It depends only on the field times the path. A mean is over fields and currents along x, y and z. These values have no lab check.", "transverse_mean": {"r²SCAN": {"100 T nm": 2.4, "1000 T nm": 53.0}, "PBEsol": {"100 T nm": 2.4, "1000 T nm": 53.0}, "LAK": {"100 T nm": 2.4, "1000 T nm": 52.0}, "HSE06": {"100 T nm": 2.4, "1000 T nm": 51.0}, "r²SCAN with spin–orbit coupling": {"100 T nm": 3.2, "1000 T nm": 81.0}}, "longitudinal_mean": {"r²SCAN": {"100 T nm": 1.4, "1000 T nm": 27.0}, "PBEsol": {"100 T nm": 1.4, "1000 T nm": 26.0}, "LAK": {"100 T nm": 1.5, "1000 T nm": 27.0}, "HSE06": {"100 T nm": 1.5, "1000 T nm": 28.0}, "r²SCAN with spin–orbit coupling": {"100 T nm": 1.3, "1000 T nm": 22.0}}, "in_r²SCAN_at_100_T_nm": {"field along x": {"current along x": 1.9, "current along y": 0.54, "current along z": 4.5}, "field along y": {"current along x": 2.1, "current along y": 0.25, "current along z": 3.0}, "field along z": {"current along x": 3.4, "current along y": 0.77, "current along z": 2.2}}}, "Fermi_surface": {"r²SCAN": {"rho_lambda_1e-16_ohm_m2": {"along a": 25.7, "along b": 12.5, "along c": 25.0, "mean": 18.8}, "mean_speed_1e5_m_s": 5.81, "ballistic_conductance_1e15_S_m2": {"(001)": 0.326, "(100)": 0.336, "(010)": 0.516, "(110)": 0.465, "(101)": 0.333, "(011)": 0.485, "(111)": 0.448}}, "PBEsol": {"rho_lambda_1e-16_ohm_m2": {"along a": 24.3, "along b": 12.7, "along c": 25.1, "mean": 18.8}, "mean_speed_1e5_m_s": 5.3, "ballistic_conductance_1e15_S_m2": {"(001)": 0.327, "(100)": 0.347, "(010)": 0.512, "(110)": 0.463, "(101)": 0.341, "(011)": 0.482, "(111)": 0.447}}, "LAK": {"rho_lambda_1e-16_ohm_m2": {"along a": 26.0, "along b": 12.4, "along c": 25.0, "mean": 18.9}, "mean_speed_1e5_m_s": 5.94, "ballistic_conductance_1e15_S_m2": {"(001)": 0.326, "(100)": 0.334, "(010)": 0.516, "(110)": 0.465, "(101)": 0.332, "(011)": 0.486, "(111)": 0.449}}, "HSE06": {"rho_lambda_1e-16_ohm_m2": {"along a": 24.6, "along b": 12.7, "along c": 25.5, "mean": 18.9}, "mean_speed_1e5_m_s": 6.74, "ballistic_conductance_1e15_S_m2": {"(001)": 0.321, "(100)": 0.345, "(010)": 0.509, "(110)": 0.461, "(101)": 0.337, "(011)": 0.479, "(111)": 0.444}}, "r²SCAN with spin–orbit coupling": {"rho_lambda_1e-16_ohm_m2": {"along a": 28.8, "along b": 12.5, "along c": 28.9, "mean": 20.1}, "mean_speed_1e5_m_s": 5.34, "ballistic_conductance_1e15_S_m2": {"(001)": 0.291, "(100)": 0.302, "(010)": 0.505, "(110)": 0.451, "(101)": 0.298, "(011)": 0.466, "(111)": 0.429}}}, "at_0_K": {"Hall_coefficient_1e-10_m3_C": {"r²SCAN": {"equal_mean_free_paths": {"field along a": 6.87, "field along b": -2.02, "field along c": 3.77, "mean": 2.87}, "equal_relaxation_times": {"field along a": 8.75, "field along b": 0.311, "field along c": 4.84, "mean": 4.63}}}, "largest_change_of_a_component_with_finer_meshes_and_sheets_in_r²SCAN": {"equal_mean_free_paths": {"1e-10_m3_C": 0.016, "percent_of_the_largest_component": 0.2}, "equal_relaxation_times": {"1e-10_m3_C": 0.006, "percent_of_the_largest_component": 0.1}}}, "copper_calculated_likewise": {"Hall_coefficient_at_295_K_1e-10_m3_C": {"with_the_phonons'_scattering": {"r²SCAN": -0.399, "PBEsol": -0.389, "RPBE": -0.477}, "equal_mean_free_paths": {"r²SCAN": -0.357, "PBEsol": -0.358, "LAK": -0.35, "HSE06": -0.375}, "equal_relaxation_times": {"r²SCAN": -0.452, "PBEsol": -0.453, "LAK": -0.444, "HSE06": -0.472}}, "transverse_magnetoresistance_at_100_T_nm_percent": {"r²SCAN": 0.027, "PBEsol": 0.027, "LAK": 0.027, "HSE06": 0.028}}, "structure_in_r²SCAN": {"conventional_cell": {"lengths_A": [7.2152, 4.5459, 7.9908], "angles_deg": [90.0, 90.0, 90.0]}, "primitive_vectors_A": [[7.2152, 0.0, 0.0], [0.0, 4.5459, 0.0], [0.0, 0.0, 7.9908]], "fractional_sites": [["Y", 0.0106, 0.25, 0.1968], ["Y", 0.4894, 0.75, 0.6968], ["Y", 0.9894, 0.75, 0.8032], ["Y", 0.5106, 0.25, 0.3032], ["Pt", 0.285, 0.25, 0.9102], ["Pt", 0.215, 0.75, 0.4102], ["Pt", 0.715, 0.75, 0.0898], ["Pt", 0.785, 0.25, 0.5898], ["Sn", 0.1789, 0.25, 0.5849], ["Sn", 0.3211, 0.75, 0.0849], ["Sn", 0.8211, 0.75, 0.4151], ["Sn", 0.6789, 0.25, 0.9151]]}, "notes_on_the_results": {"doubts": ["In HSE06 the program warned of a possible lower state, with a gap or unpaired spins, though true metals can get that warning too. None was searched for.", "For a field along at least one axis, the Hall coefficient's sign depends on the scattering.", "In r²SCAN its ρλ differs 2.1-fold between directions, so a polycrystal's Hall coefficient can lie far from this mean."]}, "run_times": ["r²SCAN relaxation of the crystal, with a search for lower electronic states, in our DFT code (12 atoms): 247 s on 32 vCPUs (AMD EPYC).", "r²SCAN Fermi sheets at 295 K, with their orbits in a magnetic field, in our DFT code, in which at least one calculation stopped for want of memory: 134 s on 16 vCPUs (Intel Xeon).", "r²SCAN Fermi sheets at 295 K, with their orbits in a magnetic field, in our DFT code (12 atoms): 49 s on 16 vCPUs (AMD EPYC).", "r²SCAN Fermi sheets at 0 K, with their orbits in a magnetic field, in our DFT code, 2 runs (12 atoms): 68 to 102 s each on 16 vCPUs (AMD EPYC, Intel Xeon).", "PBEsol Fermi sheets at 295 K, with their orbits in a magnetic field, in our DFT code, in which at least one calculation stopped for want of memory: 117 s on 16 vCPUs (AMD EPYC).", "PBEsol Fermi sheets at 295 K, with their orbits in a magnetic field, in our DFT code (12 atoms): 48 s on 16 vCPUs (AMD EPYC).", "LAK Fermi sheets at 295 K, with their orbits in a magnetic field, in our DFT code, in which at least one calculation stopped for want of memory: 105 s on 16 vCPUs (AMD EPYC).", "LAK Fermi sheets at 295 K, with their orbits in a magnetic field, in our DFT code (12 atoms): 56 s on 16 vCPUs (Intel Xeon).", "HSE06 Fermi sheets at 295 K, with their orbits in a magnetic field, in our DFT code, in which at least one calculation stopped for want of memory: 313 s on 16 vCPUs (Intel Xeon).", "HSE06 Fermi sheets at 295 K, with their orbits in a magnetic field, in our DFT code (12 atoms): 56 s on 16 vCPUs (AMD EPYC).", "r²SCAN with spin–orbit coupling Fermi sheets at 295 K, with their orbits in a magnetic field, in our DFT code, in which at least one calculation stopped for want of memory: 287 s on 16 vCPUs (Intel Xeon).", "r²SCAN with spin–orbit coupling Fermi sheets at 295 K, with their orbits in a magnetic field, in our DFT code (12 atoms): 394 s on 16 vCPUs (Intel Xeon).", "r²SCAN Fermi sheets at 295 K, for the sum over their triangles, in our DFT code (12 atoms): 294 s on 16 vCPUs (AMD EPYC).", "PBEsol Fermi sheets at 295 K, for the sum over their triangles, in our DFT code (12 atoms): 31 s on 16 vCPUs (AMD EPYC).", "LAK Fermi sheets at 295 K, for the sum over their triangles, in our DFT code (12 atoms): 64 s on 16 vCPUs (Intel Xeon).", "HSE06 Fermi sheets at 295 K, for the sum over their triangles, in our DFT code (12 atoms): 119 s on 16 vCPUs (AMD EPYC).", "r²SCAN with spin–orbit coupling Fermi sheets at 295 K, for the sum over their triangles, in our DFT code (12 atoms): 208 s on 16 vCPUs (AMD EPYC)."]}